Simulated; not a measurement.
{"formula": "TeO2", "space_group": "Fdd2", "property": "point defect", "of": {"defect": "Sb on Te's site"}, "method": {"name": "r²SCAN supercell at one k-point, searched from several starting structures in PBEsol, corrected for its size, and set against HSE06's band edges", "program": "VASP 6.6.1, with our DFT code for the band edges and the permittivity, and pydefect 0.10.1 for the correction", "known_error": "Twenty donors' levels were 0.15 eV from measured ones on average, but the seven deeper than 0.1 eV were 0.4 off and the worst 1.4, and localised holes were up to 0.8 eV too deep; formation energies were 0.5 eV off for Schottky and Frenkel pairs, nearly all in halides, and a like calculation of neutral oxygen vacancies was 0.8 eV off."}, "notes": ["Charges from +1 to −1 were calculated, in a supercell of 54 atoms whose images lie 10.0 Å apart. There, at one mean-value k-point, away from Γ, VASP relaxed nine defect structures with PBEsol, and then, with r²SCAN, the best at each charge that the defect held. A relaxation stops, often at its first step in the second functional, once it is predicted to gain under 4 meV more in the first or 8 meV in the second, and that gain is counted. One that runs out of steps may have up to 50 meV left. The size correction (after Kumagai and Oba) uses a static permittivity of 5 to 28 by axis.", "The remaining notes are on the crystal's structure and ground state.", "The gap in r²SCAN is typically 20 to 30% too narrow, by our tests."], "caution": "Some of these results are doubtful; see the notes after them.", "structure": {"cell": {"a": 8.207, "b": 10.389, "c": 4.496}, "sites": [["Te", "8a", 0, 0, 0], ["O", "16b", 0.1015, 0.1879, 0.9641]], "relaxed_in": "r²SCAN", "starting_structure": "a calculated one from the Alexandria database"}, "values": {"host_band_gap_eV": 4.4, "stable_charges": [1, 0, -1], "transition_levels": [{"charges": "+1/0", "above_valence_band_eV": null, "below_conduction_band_eV": null}, {"charges": "0/-1", "above_valence_band_eV": 1.46, "below_conduction_band_eV": 2.95, "kind": "hole localised at the defect"}], "formation_energy_with_fermi_level_at_valence_band_top_eV": {"+1": 0.41, "0": 1.31, "-1": 2.77}, "formation_energy_with_fermi_level_in_mid_gap_eV": 0.57, "growth_for_these_energies": {"favours_the_defect": "most", "chemical_potentials_from_elements_at_0_K_eV": {"Sb": -1.39, "Te": 0.0}, "in_equilibrium_with": ["elemental Te", "solid Sb₂O₃(TeO₃)₂ from the Materials Project"]}, "unpaired_electrons": {"+1": 0, "0": 1, "-1": 0}}, "ground_state": {"method": "r²SCAN", "program": "our DFT code", "energy_above_hull_meV_per_atom": 15, "magnetic_order": "none"}, "notes_on_the_results": {"notes": ["Aligned by the mean electrostatic potential, HSE06's valence-band top lies 0.55 eV below r²SCAN's, and its conduction-band bottom 0.31 eV above r²SCAN's, whose gap is 3.54 eV with the supercell's settings. These values leave out spin–orbit coupling, which narrows the ground state's gap by 0.04 eV. Unless it is said below, a deep level stays put while those edges move, so its depth changes by that edge's shift.", "The level (+1/0) isn't settled, since if the localised hole comes out too deep, it comes out too near the valence band. The crossing (+1/−1) doesn't depend on that, and lies 1.18 eV above the valence-band top. At the level (0/−1) the hole is localised on and around one Sb (one with 4 O neighbours). Its energy is taken from the orbital that it empties, in the distorted cell with that orbital filled, since r²SCAN would spread it out, and moves with the valence-band top from r²SCAN to HSE06. In our tests holes that spread this far over their neighbours came out 0.2 to 0.3 eV too deep in a cell of the usual size.", "At a charge of −1, it has 4 O at 1.98 to 2.22 Å, where Te had 4 O at 1.89 to 2.13 Å. At a charge of +1, it has 4 O at 1.87 to 1.94 Å, where Te had 4 O at 1.89 to 2.13 Å, and lies 0.3 Å off the site. At a charge of 0 the defect has the localised hole. 36% of its orbital is on one Sb, with 52% in all on four O nearby. The Sb's 4 bonds to O, of 1.98 to 2.22 Å, shorten by between 0.06 and 0.14 Å. At one O, the angle between its two bonds opens from 116° to 126°.", "The following capture's numbers are only for information, and aren't settled, since the carrier is loosely trapped, and in GaN such a one's emission came out 0.8 eV too low. At a charge of 0 the defect can capture an electron from the conduction-band bottom, which frees 2.94 eV. The atoms then move, by 3.3 amu^½ Å in mass-weighted distance, and give 1.13 eV to phonons, so the emission peaks at 1.81 eV. Of that relaxation, 0.39 eV is the correction for the cell's size, mostly for the ions' polarisation beyond it. The motion and its forces are only those within the cell. By the forces that set off that motion, the phonons' mean energy is 63 meV, and so the Huang–Rhys factor is 18. That makes the band 0.63 eV wide at half its height in the cold, and 0.69 eV at 300 K. The two states' parabolas cross 0.73 eV up, which is the classical barrier to capture without light. Any error in HSE06's gap passes into these energies.", "By this method a hole also traps itself in the perfect crystal, by 0.46 eV, so no more than the rest of its depth binds it to the defect.", "These numbers aren't settled, and are only for information. Counted from the valence-band top, the runs put the level (+1/0) at 0.90 eV.", "O₂ is taken as no richer than at 1000 K and 1 bar, and all else is at 0 K. With the Fermi level less than 1.63 eV below the conduction-band bottom its energy is below zero, so it would form until it had pushed the Fermi level back.", "The charge 0 is stable by only 0.28 eV, which is within this method's error, so it may not be stable at all. Only the nearest neighbours are listed, so longer bonds may be left out. HSE06 often makes so wide a gap too narrow, by a few tenths of an eV or, in the widest, by over 2 eV, so levels may lie further from one edge or both than is given, and one just inside the true gap may be missed. The edges' error also passes into the formation energies of charged states, and of those with a shallow or localised carrier.", "The remaining notes are on the crystal's structure and ground state.", "The crystal lies 15 meV per atom above another structure of this formula, a measured one (COD 1520934) in space group P2_12_12_1.", "Another structure of this formula, a measured one (COD 1530871) in space group P4_32_12, lies 14 meV per atom below the crystal."]}, "run_times": {"this_property": ["Our DFT code, r²SCAN single point (6 atoms, 5×5×5 k-mesh): 5 s on 4 vCPUs (AMD EPYC).", "Our DFT code, HSE06 single point with band energies (6 atoms, 75 k-points, bands at 3 k-points): 23 s on 16 vCPUs (AMD EPYC).", "Our DFT code, r²SCAN single point with band energies (6 atoms, 7×7×7 k-mesh, bands at 4 k-points): 8 s on 4 vCPUs (AMD EPYC).", "Our DFT code, r²SCAN DFPT Γ-point phonons, permittivity and Born charges with their ground state (6 atoms, 5×5×5 k-mesh, further k-points of its own for the field's response): 11 s on 16 vCPUs (AMD EPYC).", "pydefect, finite-size charge corrections, 15 runs: 2 to 3 s each on 4 vCPUs, summing to 32 s.", "Its runs, timed or not, include those on the perfect crystal, and any on an element, but not those behind its hull of competing phases."]}}